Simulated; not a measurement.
{"formula": "Li4V3(CO3)6", "space_group": "P-1", "property": "relaxed structure and formation energy", "method": {"name": "r²SCAN+U (U = 1 eV on V)", "program": "dft", "known_error": "On oxides and halides with a U in our tests, it missed measured formation enthalpies by 0.03 eV per atom and volumes by 1% on average. Its competing phases and elements may have used any of our builds. Put on one zero, their energies agreed within 0.13 meV per atom in nine of ten, but about one magnetic run in fifty ended in another state."}, "notes": ["The hull is built from a list of measured and predicted phases of these elements, in the same method. Most of those were relaxed by a learned potential and then loosely by DFT, which in a few left the potential's cell as it was.", "The energies of the metals with a U, and of O₂, F₂ and Cl₂, each have a shift that is fitted to measured formation enthalpies.", "The states at the Fermi level are averaged over about 0.1 eV.", "A label such as Li1 counts that element's sites, in the structure's order.", "The formation energy is relative to bcc Li, V's fitted energy, graphite and O₂'s fitted energy.", "r²SCAN+U can choose the wrong magnetic order, or give one to a crystal that really has none."], "caution": "Some of these results are doubtful; see the notes after them.", "structure": {"cell": {"a": 4.741, "b": 5.521, "c": 13.349, "alpha": 109.69, "beta": 92.38, "gamma": 109.68}, "sites": [["Li", "2i", 0.2806, 0.4985, 0.8852], ["Li", "2i", 0.3271, 0.7758, 0.4249], ["V", "1a", 0, 0, 0], ["V", "2i", 0.3417, 0.6983, 0.6692], ["C", "2i", 0.1394, 0.2131, 0.4511], ["C", "2i", 0.1936, 0.4248, 0.2185], ["C", "2i", 0.4629, 0.8694, 0.1064], ["O", "2i", 0.0849, 0.3325, 0.5452], ["O", "2i", 0.0717, 0.5682, 0.7759], ["O", "2i", 0.051, 0.8686, 0.6333], ["O", "2i", 0.2667, 0.7907, 0.0203], ["O", "2i", 0.2764, 0.156, 0.9056], ["O", "2i", 0.2735, 0.3387, 0.1255], ["O", "2i", 0.3973, 0.1745, 0.4446], ["O", "2i", 0.4002, -0.0386, 0.1994], ["O", "2i", 0.3862, 0.5075, 0.3043]], "relaxed_in": "r²SCAN+U (U = 1 eV on V)", "before_relaxation": {"source": "a calculated one from the Materials Project", "space_group": "P-1", "cell": {"a": 4.747, "b": 5.992, "c": 12.25, "alpha": 100.98, "beta": 90.16, "gamma": 113.32}, "sites": [["Li", "2i", 0.253, 0.5129, 0.9273], ["Li", "2i", 0.3994, 0.804, 0.3921], ["V", "1a", 0, 0, 0], ["V", "2i", 0.3349, 0.6707, 0.668], ["C", "2i", 0.1173, 0.239, 0.4704], ["C", "2i", 0.212, 0.4222, 0.1963], ["C", "2i", 0.4522, 0.9011, 0.1355], ["O", "2i", 0.0495, 0.3382, 0.5651], ["O", "2i", 0.0585, 0.5753, 0.7988], ["O", "2i", 0.0777, 0.8464, 0.6159], ["O", "2i", 0.2418, 0.8013, 0.0501], ["O", "2i", 0.2845, 0.1115, 0.8755], ["O", "2i", 0.2974, 0.3425, 0.1013], ["O", "2i", 0.3844, 0.2222, 0.4649], ["O", "2i", 0.3864, 0.0008, 0.2298], ["O", "2i", 0.4014, 0.5067, 0.2853]]}}, "values": {"formation_energy_eV_per_atom": -1.962, "energy_above_hull_meV_per_atom": 36, "band_gap_eV": 0.0, "states_at_fermi_level_per_eV_per_atom": 0.19, "unenhanced_sommerfeld_coefficient_mJ_per_K2_per_mol_of_atoms": 0.46, "density_g_per_cm3": 2.94, "volume_Å3_per_atom": 9.84, "magnetic_order": "ferromagnetic", "kind_of_order_is_decided_in_this_method": false, "net_moment_μB_per_formula_unit": 7.0, "dimensions_of_bonding": 3, "is_polar": false, "nearest_neighbours_Å": {"C–O": 1.26, "Li–O": 1.89, "V–O": 2.02}, "neighbours": {"Li1 and Li2": "4 O at 1.89 to 2.03 Å [LiO₄, with angles of 98 to 134°]", "V1": "6 O (2 at 2.02 and 4 at 2.04 Å) [VO₆ octahedron, angles 86 to 94°]", "V2": "6 O at 2.03 to 2.15 Å [VO₆ octahedron, angles 86 to 96°]", "C1, C2 and C3": "3 O at 1.26 to 1.31 Å", "O1, O2, O4, O5, O6 and O9": "1 C at 1.28 to 1.30 Å, 1 Li at 1.89 to 2.03 Å and 1 V at 2.02 to 2.10 Å", "O3 and O8": "1 C at 1.26 Å and 1 V at 2.03 to 2.04 Å (C–O–V 129 to 130°)", "O7": "1 C at 1.31 Å, 2 Li at 2.02 and 2.03 Å and 1 V at 2.15 Å"}, "shortest_distances_of_other_pairs_Å": {"Li–Li": 2.55, "Li–V": 3.22}, "lowest_mixture_of_other_formulas": [{"formula": "LiV(CO3)2", "space_group": "R-3", "share_of_atoms": 0.797, "formation_energy_eV_per_atom": -1.974, "structure_is_from": "the Materials Project"}, {"formula": "Li2CO3", "space_group": "C2/c", "share_of_atoms": 0.148, "formation_energy_eV_per_atom": -2.098, "structure_is_from": "the Materials Project"}, {"formula": "V3O5", "space_group": "P-1", "share_of_atoms": 0.045, "formation_energy_eV_per_atom": -2.519, "structure_is_from": "the Materials Project"}, {"formula": "C", "share_of_atoms": 0.009}], "energy_above_that_mixture_meV_per_atom": 36}, "notes_on_the_results": {"notes": ["DFT reaches this structure both by itself and after a learned potential has taken the relaxation's first steps. No distortion of lower symmetry was looked for, except any that an order of spins or orbitals brings, so the crystal may be unstable against one.", "The crystal's relaxation moved far from the starting structure.", "Through its 4 O, Li1 shares corners with 4 V and 4 C. Through its 4 O, Li2 shares an edge with 1 Li, and corners with 4 V and 4 C. Through its 6 O, V1 shares corners with 6 Li and 6 C. Through its 6 O, V2 shares corners with 5 Li and 6 C. Through their 3 O, C1 and C2 each share corners with 3 Li and 3 V. Through its 3 O, C3 shares corners with 2 Li and 3 V.", "No other structure of this formula was found to lie lower.", "The magnetic order is undecided, since the lowest states are too close to rank with confidence.", "Occupations of the d shells' natural orbitals, out of 1 for each spin, with U = 1 eV on V: V1, majority 0.99 × 2, 0.23, 0.22, 0.17 and minority 0.20, 0.19, 0.08, 0.05 × 2; V2, majority 0.99 × 2, 0.53, 0.19, 0.17 and minority 0.16, 0.15, 0.05, 0.04 × 2.", "The electrons with a U may settle in several states, and this is the lowest that a search found in this cell.", "Any gap is under 0.05 eV. Its Fermi level lies about 0.2 eV above a gap of about 0.7 eV, with 1 electron between them for every 31 atoms, and about 0.3 eV below a gap of about 1.3 eV, with 2 holes between them for every 31 atoms.", "The crystal comes out as a metal with its U, which suits insulators: a U favours moments, and an order of charges or orbitals that would open a gap can be missed."]}, "run_times": {"relaxation_and_ground_state": ["The learned potential PET-OMat, first guess at the structure, which DFT may not use (31 atoms): 18 s on 4 vCPUs (Intel Xeon).", "r²SCAN+U single point, 38 runs: from 8 s (31 atoms, 32 k-points, spin-polarised) to 4.2 min (124 atoms, 32 k-points, spin-polarised, light settings) on 16 vCPUs, summing to 33 min.", "r²SCAN+U search for the lowest filling of the orbitals, 3 runs (31 atoms, spin-polarised, light settings): from 53 s (9 k-points) to 7.4 min (12 k-points) on 4 vCPUs (Intel Xeon), summing to 12 min.", "r²SCAN+U relaxation, 7 runs (spin-polarised): from 26 s (62 atoms, 36 k-points, 2 steps) to 5.2 min (62 atoms, 72 k-points, 12 steps) on 16 vCPUs, summing to 12 min.", "r²SCAN+U single point with band energies, 2 runs (31 atoms, 320 k-points, spin-polarised): 70 s (bands at 22 k-points) and 2.4 min (bands at 388 k-points) on 16 vCPUs (Intel Xeon).", "Together these used 14 vCPU-hours."]}}